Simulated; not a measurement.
{"formula": "C16H12Cl2O3", "space_group": "Cc", "property": "Bader charges", "method": {"name": "r²SCAN+rVV10, with Bader's analysis of the density", "program": "our DFT code", "known_error": "In our tests on over 100 crystals, our DFT code's and VASP's mean charges of an element differed by 0.01 e in the median, and by about 0.3 e at most, in perchlorates, where our DFT code's match a calculation with all the electrons."}, "notes": ["Sites are numbered by element in the order of the structure's list, and are given only where an element's atoms differ by 0.05 e or more.", "A Bader charge is not an oxidation state: in a salt it's usually smaller, and in an alloy it also counts how the atoms share the space.", "Our own script averages the atoms' charges, and gives any maximum of the density on a bond between two like atoms of a non-metal or metalloid to those atoms.", "The remaining notes are on the crystal's structure and ground state.", "In a crystal of molecules, the gap in r²SCAN+rVV10 was typically 35 to 45% narrower than by G₀W₀ in our tests."], "values": {"mean_charges_e": {"C": 0.15, "H": 0.13, "O": -1.18, "Cl": -0.23}, "charges_of_unlike_sites_e": {"C1": -0.03, "C2": 0.01, "C3": 0.01, "C4": 0.03, "C5": 0.03, "C6": 0.01, "C7": 0.01, "C8": -0.03, "C9": -0.04, "C10": -0.03, "C11": 1.01, "C12": -0.04, "C13": 0.51, "C14": 1.04, "C15": -0.02, "C16": -0.02, "H1": 0.09, "H2": 0.08, "H3": 0.09, "H4": 0.09, "H5": 0.1, "H6": 0.08, "H7": 0.08, "H8": 0.07, "H9": 0.62, "H10": 0.08, "H11": 0.1, "H12": 0.1}, "mean_basin_volumes_Å3": {"C": 9.5, "H": 5.5, "O": 16.2, "Cl": 33.1}}, "structure": {"cell": {"a": 34.512, "b": 7.086, "c": 5.54, "beta": 97.21}, "sites": [["C", "4a", 0, 0.1685, 0], ["C", "4a", 0.0165, 0.3298, 0.5674], ["C", "4a", 0.0386, 0.1854, 0.9575], ["C", "4a", 0.0463, 0.2661, 0.7397], ["C", "4a", 0.2058, 0.2616, 0.2145], ["C", "4a", 0.214, 0.1808, -0.0028], ["C", "4a", 0.2354, 0.3308, 0.3848], ["C", "4a", 0.2525, 0.1712, 0.952], ["C", "4a", 0.2739, 0.3179, 0.3382], ["C", "4a", 0.2828, 0.24, 0.1203], ["C", "4a", 0.3235, 0.2334, 0.0589], ["C", "4a", 0.356, 0.2933, 0.2519], ["C", "4a", 0.3957, 0.2358, 0.1885], ["C", "4a", 0.4287, 0.3007, 0.3816], ["C", "4a", 0.4693, 0.27, 0.329], ["C", "4a", 0.478, 0.1894, 0.1115], ["H", "4a", 0.0233, 0.3928, 0.4002], ["H", "4a", 0.0623, 0.137, 0.0897], ["H", "4a", 0.1904, 0.1277, 0.8673], ["H", "4a", 0.2283, 0.393, 0.5519], ["H", "4a", 0.2598, 0.1096, 0.7846], ["H", "4a", 0.2967, 0.3681, 0.4748], ["H", "4a", 0.3515, 0.235, 0.4291], ["H", "4a", 0.3549, 0.4476, 0.2709], ["H", "4a", 0.3891, 0.0198, 0.8045], ["H", "4a", 0.4005, 0.297, 0.0135], ["H", "4a", 0.4551, 0.141, -0.0259], ["H", "4a", 0.493, 0.3949, 0.6668], ["O", "4a", 0.33, 0.1859, 0.8553], ["O", "4a", 0.3982, 0.036, 0.1611], ["O", "4a", 0.4218, 0.3723, 0.5719], ["Cl", "4a", 0.0941, 0.2875, 0.6781], ["Cl", "4a", 0.1582, 0.2756, 0.2776]], "relaxed_in": "r²SCAN+rVV10", "starting_structure": "a measured one from the Crystallography Open Database"}, "ground_state": {"method": "r²SCAN+rVV10", "program": "our DFT code", "energy_above_hull_meV_per_atom": 236, "magnetic_order": "none"}, "notes_on_the_results": {"notes": ["The remaining notes are on the crystal's structure and ground state.", "Its volume ends 7% smaller than in the measured structure from which it began. The calculation leaves out thermal and zero-point expansion."]}, "run_times": {"this_property": ["Our DFT code, r²SCAN+rVV10 single point with Bader charges (66 atoms, 72 k-points): 70 s on 16 vCPUs (Intel Xeon)."]}}